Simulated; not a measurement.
{"formula": "Ti12PdAl3", "space_group": "P4/mmm", "property": "orbital make-up of the electronic states", "method": {"name": "r²SCAN, with Löwdin's projections of the states", "program": "our DFT code", "known_error": "In our tests on 61 crystals, our DFT code and VASP agreed within 0.05 eV on a centre and 1 point on a share nine times in ten, but another choice of orbitals often changes a share by 10 to 60% of itself, and typically moves a centre by 0.1 eV, or by 0.3 for an early metal's d and 0.7 for a metal's p."}, "notes": ["Our DFT code projects the states on free atoms' orbitals, made orthogonal by Löwdin's method, and our own script averages over energy, so counts and shares are approximate.", "A shell's centre is the mean energy of the middle 80% of its filled states, over all its element's atoms, and its marks are the means around their 10% and 90% points. Its count includes its share of the bonds, so a formally empty shell has one too.", "Energies are from the Fermi level, and states are counted down to −12 eV, or −17 for Ti 3d and Al 3p. A shell may have gaps between its marks, so its centre is a mean and needn't be a level. Weight in a distant band can pull a mark far out, and the centre too.", "Densities of states are of both spins, and are converged to about 5%, except beside narrow peaks and in dips. Those at the Fermi level are averaged over about 0.1 eV, so beside a steep edge they take in its tail.", "The rest of the states lies in shells that aren't named, such as most elements' outer s, or in no orbital, as between the atoms. Most metals' empty p shells aren't projected on, so their neighbours' counts and shares take in part of that weight."], "caution": "The crystal's structure or ground state is in some doubt; see the notes after the results.", "values": {"filled_shells": {"Ti 3d": {"electrons_per_atom": 2.9, "centre_eV": -1.24, "lower_mark_eV": -3.3, "upper_mark_eV": -0.2}, "Pd 4d": {"electrons_per_atom": 9.2, "centre_eV": -3.63, "lower_mark_eV": -4.2, "upper_mark_eV": -2.2}, "Al 3p": {"electrons_per_atom": 2.7, "centre_eV": -2.44, "lower_mark_eV": -4.4, "upper_mark_eV": -1.0}}, "states_at_the_fermi_level_per_eV_per_atom": 0.99, "mean_states_per_eV_per_atom_in_ranges_from_the_fermi_level": {"−1.5 to 0 eV": 1.1, "−0.3 to 0 eV": 1.14, "0 to 0.3 eV": 0.93, "0 to 1.5 eV": 1.01}, "shares_at_the_fermi_level_percent": {"Ti 3d": 84, "Al 3p": 3, "Pd 4d": 1, "the rest": 12}, "states_at_the_fermi_level_per_eV_per_atom_of_its_element": {"Ti 3d": 1.1, "Pd 4d": 0.23, "Al 3p": 0.14}}, "structure": {"cell": {"a": 4.027, "c": 16.27}, "sites": [["Ti", "1a", 0, 0, 0], ["Ti", "1b", 0, 0, 0.5], ["Ti", "2g", 0, 0, 0.2483], ["Ti", "4i", 0, 0.5, 0.1262], ["Ti", "4i", 0, 0.5, 0.3755], ["Pd", "1c", 0.5, 0.5, 0], ["Al", "1d", 0.5, 0.5, 0.5], ["Al", "2h", 0.5, 0.5, 0.2492]], "relaxed_in": "r²SCAN", "starting_structure": "a calculated one from the Alexandria database"}, "ground_state": {"method": "r²SCAN", "program": "our DFT code", "energy_above_hull_meV_per_atom": 52, "magnetic_order": "antiferromagnetic", "kind_of_order_is_decided_in_this_method": false}, "notes_on_the_results": {"notes": ["Within 1.5 eV of the Fermi level the density of states, per eV and atom and averaged over about 0.1 eV, is highest (1.76) at +0.65 eV. It stays above half of that from −1.03 to +1.03 eV. Within 1.5 eV of the Fermi level it is lowest (0.49) at +1.35 eV.", "The remaining notes are on the crystal's structure and ground state.", "The magnetic order is undecided, since the lowest states are too close to rank with confidence. DFT often gives a metal weak moments that the real one lacks, so this one's may not be real."]}, "run_times": {"this_property": ["Our DFT code, r²SCAN single point with density of states (16 atoms, 243 k-points, 1,024-point k-mesh for the density of states, spin-polarised): 1.9 min on 16 vCPUs (AMD EPYC)."]}}